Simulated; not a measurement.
{"formula": "CuInTeS", "space_group": "I2_12_12_1", "property": "lattice thermal conductivity", "of": {"temperature_K": 300}, "method": {"name": "the phonons' Boltzmann equation with three-phonon, four-phonon and isotope scattering, and wave-like tunnelling between branches, on forces from r²SCAN+rVV10", "program": "The DFT code, phono3py 4.13 and FourPhonon 1.3, with our own scripts for the force constants", "known_error": "In our test of r²SCAN near 300 K on 44 crystals that are bonded in three dimensions, it lay typically 13% above single crystals' measured values and 50% above polycrystals', and one in ten was off by a factor of 2."}, "notes": ["Te and S are ordered here on sites with like surroundings, over which a real sample may mix them at random. The conductivity is the ordered model's. Scattering by disorder is left out, so the disordered alloy's may be several times lower, above all where it mixes unlike masses.", "The conductivity is a mean over directions, for the perfect lattice as it is at 0 K, whether or not that survives to this temperature.", "The force constants were fitted to the forces in 178 randomly displaced supercells, without the long-range forces of Born charges, for which the crystal's gap in r²SCAN+rVV10 is too narrow.", "The strongest bonds set the cubic forces' share, which says little of a loosely held atom.", "The carriers' medians are weighted by the heat that each mode carries, and that of the free path needn't be the product of the other two. These medians follow whichever modes still carry the heat, so more scattering can raise them.", "Branches are counted from the lowest at each wavevector.", "The phonons' mesh has 1,210 wavevectors, and a listed mode's share of the heat is that of all its equivalent wavevectors together. The modes nearest Γ also stand for the longer waves that the mesh misses, so their shares, and those of the lowest frequencies, depend on the mesh. The four-phonon rates are sampled at random, so the lifetime and share of a mode that is scattered mostly that way can be far off.", "Tunnelling between branches is in the conductivity, and is left out of the shares of the heat and of the medians.", "Wavevectors q are in the reciprocal axes of the conventional cell.", "The values leave out spin–orbit coupling.", "The remaining notes are on the crystal's structure and ground state.", "The ground state's two gaps alone don't show whether spin–orbit coupling has inverted the bands.", "r²SCAN+rVV10 puts Cu's and Ag's filled d levels too high, so such a compound's gap is typically 0.6 to 1.1 eV too narrow, and can close."], "values": {"conductivity_W_per_m_K": 5.4, "conductivity_by_axis_W_per_m_K": {"a": 6.0, "b": 5.7, "c": 4.5}, "isotopically_pure_conductivity_W_per_m_K": 5.5, "conductivity_in_100_nm_grains_W_per_m_K": 2.7, "conductivity_by_axis_within_one_100_nm_grain_W_per_m_K": {"a": 3.0, "b": 2.9, "c": 2.2}, "frequency_below_which_heat_is_carried_in_100_nm_grains_cm-1": {"50%": 41, "90%": 81}, "percent_of_heat_by_the_lowest_three_branches_in_100_nm_grains": 73, "lattice_thermal_diffusivity_mm2_per_s": 3.5, "isochoric_heat_capacity_MJ_per_m3_K": 1.56, "heat_carriers": {"median_free_path_nm": 100, "median_speed_km_per_s": 1.9, "median_lifetime_ps": 46, "percent_of_heat_capacity_that_carries_half_the_heat": 0.73}, "frequency_below_which_heat_is_carried_cm-1": {"50%": 32, "90%": 62}, "percent_of_heat_by_frequency_cm-1": {"0 to 20": 24, "20 to 30": 16, "30 to 40": 26, "40 to 50": 17, "50 to 60": 6, "60 to 70": 4, "70 to 80": 2, "80 to 90": 2, "over 90": 4}, "percent_of_heat_by_branch": {"1": 30, "2": 30, "3": 26, "4": 2, "5": 2, "6": 2, "7 to 24": 8}, "modes_that_carry_the_most_heat": [{"branch": 3, "at": "q = (1/11, 1/11, 0)", "equivalent_wavevectors": 4, "frequency_cm-1": 31, "speed_km_per_s": 4.0, "lifetime_ps": 88, "percent_of_heat": 2.8}, {"branch": 3, "at": "q = (1/11, 0, 0)", "equivalent_wavevectors": 2, "frequency_cm-1": 20, "speed_km_per_s": 3.7, "lifetime_ps": 180, "percent_of_heat": 2.7}, {"branch": 3, "at": "q = (1/11, 1/11, 1/5)", "equivalent_wavevectors": 8, "frequency_cm-1": 39, "speed_km_per_s": 3.9, "lifetime_ps": 46, "percent_of_heat": 2.5}, {"branch": 3, "at": "q = (0, 1/11, 0)", "equivalent_wavevectors": 2, "frequency_cm-1": 20, "speed_km_per_s": 3.8, "lifetime_ps": 150, "percent_of_heat": 2.5}, {"branch": 3, "at": "q = (0, 0, 1/5)", "equivalent_wavevectors": 2, "frequency_cm-1": 21, "speed_km_per_s": 3.7, "lifetime_ps": 140, "percent_of_heat": 2.4}, {"branch": 3, "at": "q = (1/11, 0, 1/5)", "equivalent_wavevectors": 4, "frequency_cm-1": 31, "speed_km_per_s": 3.8, "lifetime_ps": 74, "percent_of_heat": 2.2}, {"branch": 1, "at": "q = (0, 1/11, 0)", "equivalent_wavevectors": 2, "frequency_cm-1": 12, "speed_km_per_s": 2.2, "lifetime_ps": 320, "percent_of_heat": 1.8}, {"branch": 2, "at": "q = (1/11, 1/11, 1/5)", "equivalent_wavevectors": 8, "frequency_cm-1": 17, "speed_km_per_s": 1.8, "lifetime_ps": 140, "percent_of_heat": 1.6}], "heat_capacity_weighted_anharmonic_linewidth_percent_of_frequency": 1.9, "cubic_forces_at_classical_thermal_displacements_percent_of_harmonic": 22, "four_phonon_percent_of_heat_carrying_phonons_scattering": 20, "tunnelling_percent_of_conductivity": 1}, "structure": {"cell": {"a": 5.834, "b": 5.889, "c": 11.711}, "sites": [["Cu", "4c", 0, 0.25, 0.1512], ["In", "4c", 0, 0.25, 0.6344], ["Te", "4b", 0.25, 0.4557, 0], ["S", "4a", 0.2295, 0, 0.25]], "relaxed_in": "r²SCAN+rVV10", "starting_structure": "a calculated one, made by putting other elements into a structure from the Materials Project or the Crystallography Open Database and relaxing it with the learned potential PET-OMat"}, "ground_state": {"method": "r²SCAN+rVV10", "program": "dft", "energy_above_hull_meV_per_atom": 47, "magnetic_order": "none"}, "notes_on_the_results": {"notes": ["The conductivity would be 28% higher without four-phonon scattering, and unchanged in the relaxation-time approximation.", "Our own correction for the longest sound waves, which phono3py's mesh samples poorly, gives 13% of the conductivity.", "The grains' walls are taken to scatter every phonon. The conductivity in grains includes 0.08 W/(m K) of tunnelling, which was calculated again with the walls' scattering added to the modes' widths. The values by axis within one grain include tunnelling.", "By the fitted force constants, the lowest optical mode at Γ is 56 cm⁻¹, with 43% of its kinetic energy on Cu, 29% on In and 20% on Te; and the lowest mode of the waves that double the cell, at q = (1/2, 1/2, 0), is 35 cm⁻¹, with 47% of its kinetic energy on Te and 43% on In. Under 40 cm⁻¹ the fit can be off by tens of cm⁻¹, and can hide a weak instability. A mode can be low because its atoms are heavy, so these shares needn't show which atom is held most loosely.", "A separate calculation of its harmonic spectrum, by frozen waves, found no imaginary mode at its own wavevectors."]}, "run_times": {"this_property": ["Drawing of randomly displaced supercells: 1 s on 4 vCPUs (Intel Xeon).", "r²SCAN+rVV10 single point, 109 runs: from 11 s (24 atoms, 40 k-points) to 72 s (40 atoms, 32 k-points) on 16 vCPUs, summing to 47 min.", "r²SCAN+rVV10 single point, 64 runs: from 28 s (24 atoms, 32 k-points) to 5.8 min (40 atoms, 3×3×3 k-mesh) on 4 vCPUs, summing to 91 min.", "r²SCAN+rVV10 single point, 9 runs: from 3 s (40 atoms, 18 k-points) to 4 s (40 atoms, 24 k-points) on one H100 GPU, summing to 33 s.", "phono3py and FourPhonon, phonon Boltzmann transport with three-phonon scattering and randomly sampled four-phonon processes, after a fit of force constants to given forces (8 atoms, 1,210 three-phonon q-points): 3.8 min on 16 vCPUs (AMD EPYC).", "Together these used 20 vCPU-hours and 33 s of an H100."]}}